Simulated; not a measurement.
{"formula": "In2AlAsSe3", "space_group": "Cm", "property": "lattice thermal conductivity", "of": {"temperature_K": 600}, "method": {"name": "the phonons' Boltzmann equation with three-phonon, four-phonon and isotope scattering, and wave-like tunnelling between branches, on forces from r²SCAN+rVV10", "program": "The DFT code, phono3py 4.13 and FourPhonon 1.3, with our own scripts for the force constants", "known_error": "In our test of r²SCAN near 300 K on 44 crystals that are bonded in three dimensions, it lay typically 13% above single crystals' measured values and 50% above polycrystals', and one in ten was off by a factor of 2."}, "notes": ["In and Al are ordered here on sites with like surroundings, over which a real sample may mix them at random. The conductivity is the ordered model's. Scattering by disorder is left out, so the disordered alloy's may be several times lower, above all where it mixes unlike masses.", "The conductivity is a mean over directions, for the perfect lattice as it is at 0 K, whether or not that survives to this temperature.", "The force constants were fitted to the forces in 206 randomly displaced supercells, with Born charges found by perturbation theory with r²SCAN.", "The strongest bonds set the cubic forces' share, which says little of a loosely held atom.", "The carriers' medians are weighted by the heat that each mode carries, and that of the free path needn't be the product of the other two. These medians follow whichever modes still carry the heat, so more scattering can raise them.", "The carriers' speed along a direction is only its part that way, and the figures that name no direction are of the mean.", "Branches are counted from the lowest at each wavevector.", "The phonons' mesh has 1,530 wavevectors, and a listed mode's share of the heat is that of all its equivalent wavevectors together. The modes nearest Γ also stand for the longer waves that the mesh misses, so their shares, and those of the lowest frequencies, depend on the mesh. The four-phonon rates are sampled at random, so the lifetime and share of a mode that is scattered mostly that way can be far off.", "Tunnelling between branches is in the conductivity, and is left out of the shares of the heat and of the medians.", "An element's sites are numbered in the order in which the structure lists them.", "Wavevectors q are in the reciprocal axes of the conventional cell."], "caution": "The crystal's structure or ground state is in some doubt; see the notes after the results.", "structure": {"cell": {"a": 13.566, "b": 4.05, "c": 7.021, "beta": 99.1}, "sites": [["In", "2a", 0, 0, 0], ["In", "2a", 0.2593, 0, 0.727], ["Al", "2a", 0.4927, 0, 0.4939], ["As", "2a", 0.0625, 0, 0.6678], ["Se", "2a", 0.3204, 0, 0.4061], ["Se", "2a", 0.5778, 0, 0.211], ["Se", "2a", 0.8061, 0, 0.9679]], "relaxed_in": "r²SCAN+rVV10", "starting_structure": "a calculated one, made by putting other elements into a structure from the Materials Project or the Crystallography Open Database and relaxing it with the learned potential PET-OMat"}, "values": {"conductivity_W_per_m_K": 2.1, "conductivity_by_axis_W_per_m_K": {"a": 1.6, "b": 3.0, "c": 1.6}, "principal_conductivities_W_per_m_K": [1.5, 1.7, 3.0], "isotopically_pure_conductivity_W_per_m_K": 2.1, "conductivity_in_100_nm_grains_W_per_m_K": 1.6, "conductivity_by_axis_within_one_100_nm_grain_W_per_m_K": {"a": 1.1, "b": 2.4, "c": 1.2}, "frequency_below_which_heat_is_carried_in_100_nm_grains_cm-1": {"50%": 44, "90%": 98}, "percent_of_heat_by_the_lowest_three_branches_in_100_nm_grains": 63, "lattice_thermal_diffusivity_mm2_per_s": 1.4, "isochoric_heat_capacity_MJ_per_m3_K": 1.5, "heat_carriers": {"median_free_path_nm": 22, "median_speed_km_per_s": 1.7, "median_lifetime_ps": 13, "percent_of_heat_capacity_that_carries_half_the_heat": 1.6}, "heat_carriers_along_the_best_direction": {"median_speed_km_per_s": 1.4, "median_lifetime_ps": 9.0, "percent_of_heat_capacity_that_carries_half_the_heat": 2.1}, "heat_carriers_along_the_worst_direction": {"median_speed_km_per_s": 1.3, "median_lifetime_ps": 16, "percent_of_heat_capacity_that_carries_half_the_heat": 0.47}, "frequency_below_which_heat_is_carried_cm-1": {"50%": 36, "90%": 87}, "percent_of_heat_by_frequency_cm-1": {"0 to 20": 19, "20 to 40": 37, "40 to 60": 20, "60 to 80": 12, "80 to 100": 5, "100 to 120": 2, "120 to 140": 0, "140 to 160": 1, "over 160": 4}, "percent_of_heat_by_branch": {"1": 26, "2": 27, "3": 18, "4": 3, "5": 5, "6": 7, "7 to 21": 14}, "modes_that_carry_the_most_heat": [{"branch": 1, "at": "q = (1/5, 1/17, 0)", "equivalent_wavevectors": 4, "frequency_cm-1": 12, "speed_km_per_s": 2.3, "lifetime_ps": 78, "percent_of_heat": 1.9}, {"branch": 3, "at": "q = (1/5, 0, 0)", "equivalent_wavevectors": 2, "frequency_cm-1": 19, "speed_km_per_s": 3.7, "lifetime_ps": 47, "percent_of_heat": 1.7}, {"branch": 3, "at": "q = (1/5, 1/17, 0)", "equivalent_wavevectors": 4, "frequency_cm-1": 23, "speed_km_per_s": 3.4, "lifetime_ps": 26, "percent_of_heat": 1.4}, {"branch": 2, "at": "q = (1/5, 1/17, 0)", "equivalent_wavevectors": 4, "frequency_cm-1": 17, "speed_km_per_s": 2.8, "lifetime_ps": 38, "percent_of_heat": 1.4}, {"branch": 3, "at": "q = (0, 1/17, 0)", "equivalent_wavevectors": 2, "frequency_cm-1": 20, "speed_km_per_s": 3.9, "lifetime_ps": 34, "percent_of_heat": 1.3}, {"branch": 3, "at": "q = (0, 1/17, 1/9)", "equivalent_wavevectors": 4, "frequency_cm-1": 28, "speed_km_per_s": 3.5, "lifetime_ps": 21, "percent_of_heat": 1.2}, {"branch": 3, "at": "q = (0, 0, 1/9)", "equivalent_wavevectors": 2, "frequency_cm-1": 20, "speed_km_per_s": 3.7, "lifetime_ps": 29, "percent_of_heat": 1.1}, {"branch": 1, "at": "q = (0, 0, 1/9)", "equivalent_wavevectors": 2, "frequency_cm-1": 10, "speed_km_per_s": 1.8, "lifetime_ps": 120, "percent_of_heat": 1.1}], "heat_capacity_weighted_anharmonic_linewidth_percent_of_frequency": 2.7, "that_linewidth_without_four_phonon_scattering_percent": 1.5, "cubic_forces_at_classical_thermal_displacements_percent_of_harmonic": 26, "four_phonon_percent_of_heat_carrying_phonons_scattering": 28, "tunnelling_percent_of_conductivity": 4}, "ground_state": {"method": "r²SCAN+rVV10", "program": "dft", "energy_above_hull_meV_per_atom": 34, "magnetic_order": "none"}, "notes_on_the_results": {"notes": ["The direction of the lowest principal value lies 38° from the normal to b and c.", "The conductivity would be 54% higher without four-phonon scattering, and 2% lower in the relaxation-time approximation.", "Our own correction for the longest sound waves, which phono3py's mesh samples poorly, gives 9% of the conductivity.", "The grains' walls are taken to scatter every phonon. The conductivity in grains includes 0.09 W/(m K) of tunnelling, which was calculated again with the walls' scattering added to the modes' widths. The values by axis within one grain include tunnelling.", "Tunnelling isn't calculated again for the mean values without four-phonon scattering and with one isotope of each element, but is held at 0.08 W/(m K).", "By the fitted force constants, the lowest optical mode at Γ is 42 cm⁻¹, moving the atoms mostly along b, with 72% of its kinetic energy on Se (59% on Se1 and 11% on Se2) and 21% on In (18% on In1); and the lowest mode of the waves that double the cell, at q = (0, 0, 1/2), is 31 cm⁻¹, moving the atoms mostly along a, with 50% of its kinetic energy on In (26% on In2 and 24% on In1), 30% on Se (15% on Se3 and 11% on Se1) and 16% on As. Under 40 cm⁻¹ the fit can be off by tens of cm⁻¹, and can hide a weak instability. A mode can be low because its atoms are heavy, so these shares needn't show which atom is held most loosely.", "A separate calculation of its harmonic spectrum, by frozen waves, found no imaginary mode at its own wavevectors.", "The remaining notes are on the crystal's structure and ground state.", "At its size, the gap in r²SCAN+rVV10 is typically 20 to 40% too narrow, by our tests, and can be under half the real one."]}, "run_times": {"this_property": ["Drawing of randomly displaced supercells: 1 s on 4 vCPUs (AMD EPYC).", "r²SCAN+rVV10 single point, 124 runs: from 7 s (21 atoms, 18 k-points) to 25 s (35 atoms, 3×3×3 k-mesh) on 16 vCPUs, summing to 24 min.", "r²SCAN+rVV10 single point, 86 runs: from 13 s (21 atoms, 2×2×2 k-mesh) to 28 s (28 atoms, 8 k-points) on 4 vCPUs (AMD EPYC), summing to 29 min.", "r²SCAN DFPT permittivity and Born charges with their ground state (7 atoms, 128 k-points, further k-points of its own for the field's response): 8.3 min on 4 vCPUs (Intel Xeon Platinum 8488C).", "phono3py and FourPhonon, phonon Boltzmann transport with three-phonon scattering and randomly sampled four-phonon processes, after a fit of force constants to given forces (7 atoms, 1,530 three-phonon q-points): 6.3 min on 16 vCPUs (Intel Xeon).", "Together these used 11 vCPU-hours."]}}